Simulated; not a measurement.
{"formula": "CeAuGe", "space_group": "P6_3/mmc", "property": "Mössbauer parameters", "of": {"nucleus": "197Au"}, "method": {"name": "r²SCAN", "program": "dft", "known_error": "Those of linear gold(I) were 11 to 38% too small, and those of square-planar gold(III) up to 1.9 mm/s off, most of all where the measured one is near zero. These runs use the DFT code's usual PAW data, as the ground state did."}, "notes": ["The hyperfine field rests on the calculated magnetic order, leaves out its orbital and dipolar parts, which can be as large, and isn't given as a value. It has hardly been tested at this nucleus, and may be several times off.", "Spin–orbit coupling is left out, which can move the gradients at and beside Ce and Au. In our tests it moved some heavy elements' by next to nothing, and Bi's in Bi₂Se₃ by over half.", "The gradients are those of the magnetic state, whose order, uneven filling of the orbitals or slight distortion can give a site a gradient or an asymmetry that the structure's symmetry forbids.", "The line was fitted to shifts from −1.47 to +2.45 mm/s, so one outside that range may be further off.", "The remaining notes are on the crystal's structure and ground state.", "A measured crystal that otherwise matches it is reported with a distortion to a lower symmetry, which the calculated one lacks.", "r²SCAN leaves the 4f electron of trivalent Ce at the Fermi level, which can make an insulator a metal. A partly filled 4f shell has several states in r²SCAN, and a calculation can end in one that is up to 0.1 eV per atom above the lowest.", "r²SCAN can give a metal moments that are too large, or that the real one lacks, and can choose the wrong order."], "caution": "The crystal's structure or ground state is in some doubt; see the notes after the results.", "structure": {"cell": {"a": 4.457, "c": 8.139}, "sites": [["Ce", "2a", 0, 0, 0], ["Au", "2c", "1/3", "2/3", 0.25], ["Ge", "2d", "1/3", "2/3", 0.75]], "relaxed_in": "r²SCAN", "starting_structure": "a calculated one from the Materials Project"}, "values": {"sites": {"Au": {"isomer_shift_mm_per_s": null, "quadrupole_splitting_mm_per_s": 4.44, "Vzz_1e21_V_per_m2": 41.8, "asymmetry": 0, "Vzz_axis": "along c", "contact_hyperfine_field_T": null}}}, "ground_state": {"method": "r²SCAN", "program": "dft", "energy_above_hull_meV_per_atom": 5, "magnetic_order": "ferromagnetic", "kind_of_order_is_decided_in_this_method": false}, "notes_on_the_results": {"notes": ["The parameters are for atoms at rest. Velocities are for the γ ray of 77.3 keV. The splitting has the sign of eQVzz, for the ground level's tabulated quadrupole moment Q of +547 mb (Stone, IAEA, INDC(NDS)-0833, 2021).", "At Au the isomer shift comes out as +4.22 mm/s.", "At Au the calculation gives a contact hyperfine field of −14.9 T, counted as positive along the crystal's net spin moment.", "By Löwdin's projections in the DFT code, Au's d orbitals hold 9.55 electrons, and dxy + dx²−y² − (dxz + dyz)/2 − dz² is −0.07, with z along the axis of Vzz. These counts move charge from anions to cations, so they compare only between sites with like neighbours, and to about 0.03 electron. A positive imbalance makes Vzz more positive, but uneven p orbitals, which aren't counted, often outweigh it.", "The isomer shift is against a source in Pt, from the density at the nucleus by a straight line that is fitted to the measured shifts of 12 sites. It misses those by nearly a fifth of their range, so the shift isn't given as a value.", "The remaining notes are on the crystal's structure and ground state.", "The crystal's relaxation began in space group Pnma with 12 atoms in the primitive cell, and ended within 0.03 Å of the higher symmetry of space group P6_3/mmc.", "The crystal lies 5 meV per atom above another structure of this formula, a measured one (COD 1510083) in space group P6_3mc.", "The magnetic order is undecided, since the lowest states are too close to rank with confidence."]}, "run_times": {"this_property": ["r²SCAN single point with electric field gradients (12 atoms, 660 k-points, spin-polarised): 2.6 min on 16 vCPUs (Intel Xeon).", "r²SCAN single point with electric field gradients on a coarser k-mesh as a check (12 atoms, 320 k-points, spin-polarised): 3.7 min on 4 vCPUs (Intel Xeon).", "r²SCAN single point (12 atoms, 320 k-points, spin-polarised): 3.2 min on 16 vCPUs (AMD EPYC).", "Together these used 1.8 vCPU-hours."]}}